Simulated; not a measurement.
{"fragment": "CH2", "formula": "CH2", "face": "Pt(111)", "about": "Part of a network of reactions for the thermal atomic layer deposition of Pt on itself. The slab was cut from the crystal at rev-vdW-DF2's lattice (a = 3.954 Å), and is 6.8 Å thick, with its lowest 50% of atoms held. In rev-vdW-DF2's tests of this slab with Cl, CO and an adatom, a finer k-mesh than the energies' moved an energy of adsorption by up to 0.02 eV (1.5%), a wider cell (where the site was the same) by 0.03 eV (1.7%), and more held layers by 0.04 eV (2.7%), where the percentages are of those energies' mean size.", "method": "Plane-wave PAW DFT. rev-vdW-DF2 made the structures and vibrations, from starts that learned potentials proposed, and r²SCAN+rVV10, optB88-vdW and RPBE are single points on those structures. optB88-vdW is close kin to rev-vdW-DF2, so their agreement shows little, and RPBE has no dispersion, so it binds large fragments too weakly. A star marks what is adsorbed. Each fragment is alone in its cell on a clean face, where a film that grows is crowded and rough. Energies are electronic, with no zero-point energy unless they say so. The slab is Pt76, with its lowest 38 atoms held, in a cell of 1.29 nm² by 22.5 Å, with a dipole correction. Its k-mesh is 2×2 shifted for structures and 3×3 shifted for energies, which are extrapolated from a Gaussian smearing of 0.2 eV. Each energy had a search for lower electronic states. rev-vdW-DF2's also tested for a magnet, and the other methods have spin only where it found one. Free molecules and solids were relaxed in rev-vdW-DF2 too, in cells and meshes of their own, and each method has one cutoff for them and the slab. Atoms count as bonded within 1.22 times the sum of their covalent radii plus 0.1 Å, and hollows of different stacking aren't told apart. Wavenumbers are with the slab held still, so by the reduced mass the stretch of a bond to one of its atoms is too low, by up to about half where that atom is much the lighter.", "search": "The learned potential PET-MAD relaxed 32 starts, which were made by docking it at random sites. It then tried 16 changes to the lowest. Another learned potential relaxed 96 more starts. DFT relaxed 2 of the proposed structures.", "known_errors": ["Against 9 binding energies of H, O and small molecules on Ru, Rh and Ir, derived from measurements, the mean absolute error was 0.33 eV (29% of the mean size) in rev-vdW-DF2, 0.49 (43%) in r²SCAN+rVV10, 0.33 (29%) in optB88-vdW and 0.29 (25%) in RPBE. In rev-vdW-DF2, all of them were too strong. RPBE's error is mostly that of NH₃ and two alkanes, which it binds too weakly or not at all. In rev-vdW-DF2, 7 differences between them of over 0.2 eV (0.61 on average) were 25% off, and 100% had the right sign. So rev-vdW-DF2 missed our pass mark (0.2 eV and 25%, with differences under 50% off and 85% right in sign). Trends between faces are barely tested. No measured case had a halogen, a precursor or a large ligand, or was on Mo or a compound.", "A random 75 early fragments were searched again, about three times as hard and from another seed. In rev-vdW-DF2 that found a state over 0.1 eV lower (3% of a mean formation energy) in 6 of them, by at most 0.8 eV. The larger ones among them had had about 50 to 65 starts on PET-MAD, where later ones have 112."], "formation_energy_eV": {"reaction": "CH4(g) → CH2* + H2(g)", "rev-vdW-DF2": 0.74, "r²SCAN+rVV10": 0.69, "optB88-vdW": 0.77, "RPBE": 1.2, "range": "0.51 eV, 60% of their mean size (0.08 eV without RPBE)", "signs": "agree"}, "in_rev-vdW-DF2": {"bonded": "C to 2 Pt", "bonds_to_the_slab_Å": {"C1–Pt(s)": [2.04, 2.04]}, "own_bonds_Å": {"C1–H2": 1.1, "C1–H3": 1.1}, "bader_charge_e": -0.04, "bader_charges_e": {"C1": -0.17, "H2": 0.06, "H3": 0.06}, "work_function_eV": {"clean": 5.95, "with_it": 5.7}, "d_band_centre_of_the_bonded_atoms_when_clean_eV": -2.18, "largest_move_of_a_slab_atom_Å": 0.17, "wavenumbers_cm-1": "165 390 568 652 709 883 1333 2927 3012", "structure_Å": "C1 0.00 0.00 1.66; H2 0.54 -0.72 2.29; H3 -0.56 0.74 2.25; Pt(s) -1.07 -0.89 0.16; Pt(s) 1.15 0.77 0.16"}, "run_times": ["a search for a fragment's poses with the learned potential PET-MAD (79 atoms): 92 s on 16 vCPUs (Intel Xeon).", "relaxations with a learned potential, and not DFT (79 atoms): 6 s on one shared H100.", "rev-vdW-DF2 relaxation of a slab, 3 runs (76 to 79 atoms): 85 to 179 s each on 16 vCPUs (AMD EPYC, Intel Xeon).", "rev-vdW-DF2 single point on a slab, with a search for lower electronic states, 3 runs (76 to 79 atoms): 46 to 482 s each on 16 vCPUs (AMD EPYC, Intel Xeon).", "r²SCAN+rVV10 single point on a slab, with a search for lower electronic states, 2 runs (76 to 79 atoms): 208 to 221 s each on 16 vCPUs (AMD EPYC).", "optB88-vdW single point on a slab, with a search for lower electronic states, 2 runs (76 to 79 atoms): 71 to 97 s each on 16 vCPUs (AMD EPYC).", "RPBE single point on a slab, with a search for lower electronic states, 2 runs (76 to 79 atoms): 66 to 78 s each on 16 vCPUs (AMD EPYC).", "rev-vdW-DF2 force constants of an adsorbate by finite differences in the DFT code (79 atoms): 527 s on 16 vCPUs (AMD EPYC)."]}